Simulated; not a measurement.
{"formula": "VW2Se2S4", "space_group": "P3m1", "property": "band gap and magnetic moments under pressure", "method": {"name": "r²SCAN+rVV10, from cells of slightly less and more volume with the shape and atoms relaxed, at 0 K", "program": "dft", "known_error": "In our tests of r²SCAN on nine mostly stiff crystals without moments, the gap's dE/d ln V was on average 1.0 eV from the measured one and its dE/dP 7 meV per GPa, though a soft crystal's error per GPa can be many times that, and those tests say nothing of a magnet's slopes."}, "notes": ["Its molecules, chains or layers are only weakly bound to one another, so the modulus, and any slope per GPa, is rough.", "The slopes leave out spin–orbit coupling, which can change them.", "The remaining notes are on the crystal's structure and ground state.", "r²SCAN+rVV10 can choose the wrong magnetic order, or give one to a crystal that really has none."], "caution": "Some of these results are doubtful; see the notes after them.", "values": {"gap_slope_with_pressure_meV_per_GPa": -61.3, "gap_slope_with_log_volume_eV": 2.13, "least_direct_gap_slope_with_log_volume_eV": null, "log_moment_slope_with_log_volume": 0.42, "hydrostatic_bulk_modulus_GPa": 34.8}, "structure": {"cell": {"a": 3.212, "c": 19.498}, "sites": [["V", "1a", 0, 0, 0], ["W", "1a", 0, 0, 0.3546], ["W", "1b", "1/3", "2/3", 0.6732], ["Se", "1b", "1/3", "2/3", 0.0828], ["Se", "1b", "1/3", "2/3", 0.9172], ["S", "1a", 0, 0, 0.5938], ["S", "1a", 0, 0, 0.7527], ["S", "1b", "1/3", "2/3", 0.2752], ["S", "1b", "1/3", "2/3", 0.434]], "relaxed_in": "r²SCAN+rVV10", "starting_structure": "a calculated one from the Alexandria database"}, "ground_state": {"method": "r²SCAN+rVV10", "program": "dft", "energy_above_hull_meV_per_atom": 25, "band_gap_eV": 0.1, "band_gap_with_spin_orbit_eV": 0.09, "magnetic_order": "ferromagnetic", "kind_of_order_is_decided_in_this_method": false}, "notes_on_the_results": {"notes": ["With 1% less and more volume (steps of 0.01 in ln V), and the shape and atoms relaxed, in the same magnetic order, the pressure changes by +0.38 and −0.32 GPa, which is a bulk modulus of 34.8 GPa. Each 1% of volume changes a by 0.10% and c by 0.79%.", "The r²SCAN+rVV10 gap changes by −22 meV when squeezed and by +21 meV when stretched, so dE/d ln V is 2.13 eV and dE/dP is −61.3 meV per GPa.", "The least direct gap changes by −10 meV when squeezed and by +1 meV when stretched. Those make no single slope. The squeezed side alone gives a dE/d ln V of 1.03 eV and the stretched side 0.11, and neither counts as a result.", "The integral of the spin density's size, which is 0.16 μB per atom, changes by −0.45% when squeezed and by +0.39% when stretched, so d ln m/d ln V is 0.42. The net moment changes by −0.001 and 0.000 μB per formula unit.", "Its elastic constants didn't settle whether the structure is mechanically stable, and these results are for it with its symmetry kept.", "The remaining notes are on the crystal's structure and ground state.", "The magnetic order is undecided, since the lowest states are too close to rank with confidence.", "The V ions lie on a symmetry axis and, by a rough count from the net moment, may have their d level partly filled, and no run started from a Jahn–Teller distortion that alternates from ion to ion. So r²SCAN+rVV10 could have missed a gap that needs such a distortion, or an order of the orbitals or charges.", "Calculated moments can open a gap as narrow as this crystal's in one that is really a metal, as r²SCAN's do in TaSe₂, though a real gap may also be wider."]}, "run_times": {"this_property": ["r²SCAN+rVV10 relaxation in a fixed cell, 5 runs (9 atoms, 576 k-points, spin-polarised): from 17 s (1 step) to 1.7 min (5 steps) on 16 vCPUs (AMD EPYC), summing to 3.9 min.", "r²SCAN+rVV10 single point with band energies, 3 runs (9 atoms, 576 k-points, spin-polarised): from 23 s (bands at 125 k-points) to 31 s (bands at 176 k-points) on 16 vCPUs (AMD EPYC), summing to 81 s.", "Together these used 85 vCPU-minutes."]}}